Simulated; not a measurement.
{"formula": "C18H18Br2N2", "space_group": "P2_1/c", "property": "point defect", "of": {"defect": "H vacancy", "site": ["H", "4e", 0.3868, 0.0607, 0.0617]}, "method": {"name": "r²SCAN+rVV10 supercell at one k-point, searched from several starting structures in PBEsol, corrected for its size, and set against HSE06's band edges", "program": "VASP 6.6.1, with our DFT code for the band edges and the permittivity, and pydefect 0.10.1 for the correction"}, "notes": ["The remaining notes are on the crystal's structure and ground state.", "In a crystal of molecules, the gap in r²SCAN+rVV10 was typically 35 to 45% narrower than by G₀W₀ in our tests."], "caution": "Some of these results are doubtful; see the notes after them.", "values": {"stable_charges": null, "transition_levels": null, "formation_energy_with_fermi_level_at_valence_band_top_eV": null, "formation_energy_with_fermi_level_in_mid_gap_eV": null}, "structure": {"cell": {"a": 11.136, "b": 9.302, "c": 8.221, "beta": 98.41}, "sites": [["C", "4e", 0.0049, 0.1863, 0.4483], ["C", "4e", 0.0099, 0.0305, 0.2155], ["C", "4e", 0.0559, 0.6169, 0.1899], ["C", "4e", 0.1301, 0.1745, 0.4892], ["C", "4e", 0.1346, 0.0169, 0.2541], ["C", "4e", 0.1866, 0.638, 0.2363], ["C", "4e", 0.193, 0.0906, 0.3905], ["C", "4e", 0.3699, 0.6312, 0.4157], ["C", "4e", 0.433, 0.0105, 0.9675], ["H", "4e", 0.039, 0.0264, 0.8885], ["H", "4e", 0.0463, 0.7514, 0.9766], ["H", "4e", 0.1853, 0.5474, 0.6776], ["H", "4e", 0.1775, 0.2293, 0.596], ["H", "4e", 0.2353, 0.6827, 0.1406], ["H", "4e", 0.3879, 0.7073, 0.5184], ["H", "4e", 0.3868, 0.0607, 0.0617], ["H", "4e", 0.4076, 0.6782, 0.311], ["H", "4e", 0.4224, 0.0838, 0.862], ["N", "4e", 0.2401, 0.6097, 0.3803], ["Br", "4e", 0.3646, 0.0757, 0.4434]], "relaxed_in": "r²SCAN+rVV10", "starting_structure": "a measured one from the Crystallography Open Database"}, "ground_state": {"method": "r²SCAN+rVV10", "program": "our DFT code", "energy_above_hull_meV_per_atom": 255, "magnetic_order": "none"}, "notes_on_the_results": {"notes": ["Charges from +3 to −1 were calculated, in a supercell of 160 atoms whose images lie 12.4 Å apart. There, at one mean-value k-point, away from Γ, VASP relaxed ten defect structures with PBEsol, and then, with r²SCAN+rVV10, the best at each charge that the defect held. A relaxation stops, often at its first step in the second functional, once it is predicted to gain under 4 meV more in the first or 8 meV in the second, and that gain is counted. One that runs out of steps may have up to 50 meV left. The size correction (after Kumagai and Oba) uses a static permittivity taken as 2.7 to 4.0 by axis. In our DFT code's perturbation theory with r²SCAN a polar vibration is too near zero in frequency to fix the permittivity, and that vibration is taken as real and very soft. Of two sites it is on the one that is lowest at a charge of +1, by 1.48 eV in PBEsol. Its other charges were started only there, and on another site its levels may differ. Of the nine sites that H has, only three were calculated.", "The band edges are HSE06's, by our DFT code, 4.2 eV apart. Aligned by the mean electrostatic potential, HSE06's valence-band top lies 0.36 eV below r²SCAN+rVV10's, and its conduction-band bottom 0.41 eV above r²SCAN+rVV10's, whose gap is 3.38 eV with the supercell's settings. Unless it is said below, a deep level stays put while those edges move, so its depth changes by that edge's shift.", "The defect's levels aren't settled, since at a charge of +2 a run didn't finish or didn't settle.", "The study goes on without counting those runs of the defect, so none of the numbers below is settled. That leaves no calculated state at a charge of +2, though one there may be stable. It may lie far lower, so any formation energy below may be far too high, and any charge beyond those that were calculated is a guess. As the Fermi level rises through the gap, the defect's charge goes from +1 to 0. (+1/0) lies 0.61 eV above the valence-band top and 3.55 eV below the conduction-band bottom.", "At a charge of +1, its nearest C (at first 1.10 Å away) moves about 0.4 Å outwards. At a charge of 0, with one unpaired electron and 72% of the atoms' spin on one C, its nearest C (at first 1.10 Å away) moves about 0.25 Å outwards.", "Formation energy, not settled: 1.73 eV with the Fermi level in mid-gap (1.12 eV at the valence-band top and 1.73 eV at the conduction-band bottom), with a chemical potential, counted from the element at 0 K, of −0.32 eV for H, in equilibrium with elemental C and solid CH₄ from the Materials Project. By these energies the crystal can't form from Br₂, H₂ and N₂ at 1000 K and 1 bar (−1.08 eV for Br, −0.71 eV for H and −1.03 eV for N), so, of the growths that its competing phases allow, the one that needs the least of those gases is taken, whether or not it is the best. These energies put the crystal 255 meV per atom above its competing phases of other formulas, so it is taken as level with them, which narrows the chemical potentials' range or fixes them.", "At a charge of +1 the defect can capture an electron from the conduction-band bottom, which frees 3.55 eV. Its luminescence isn't settled, since its levels aren't, so these numbers are only for information. The atoms then move, by 3.0 amu^½ Å in mass-weighted distance, and give 0.53 eV to phonons, so the emission peaks at 3.02 eV. Of that relaxation, 0.04 eV is the correction for the cell's size, mostly for the ions' polarisation beyond it. The motion and its forces are only those within the cell. By the forces that set off that motion, the phonons' mean energy is 123 meV, and so the Huang–Rhys factor is 4.3. That makes the band 0.60 eV wide at half its height in the cold, and 0.60 eV at 300 K. The two states' parabolas cross 4.4 eV up, which is the classical barrier to capture without light. Any error in HSE06's gap passes into these energies.", "At a charge of +2 at least one starting structure didn't settle, or rearranged the whole cell, and is left out. It didn't settle on every site, so a lower one may have been missed."], "on_the_method": {"known_error": "This sort of defect wasn't checked systematically, but donors' levels deeper than 0.1 eV were 0.4 eV from measured ones on average, and anion vacancies' 0.6 eV; formation energies were 0.5 eV off for Schottky and Frenkel pairs, nearly all in halides, and a like calculation of neutral oxygen vacancies was 0.8 eV off."}}, "run_times": {"this_property": ["Our DFT code, r²SCAN single point, 2 runs (80 atoms): 9 s (12 k-points) and 15 s (54 k-points) on 16 vCPUs.", "Our DFT code, r²SCAN single point with band energies, 3 runs (80 atoms): from 21 s (12 k-points, bands at 20 k-points) to 30 s (12 k-points, bands at 51 k-points) on 16 vCPUs (Intel Xeon), summing to 74 s.", "Our DFT code, HSE06 single point with band energies (80 atoms, 8 k-points, bands at 1 k-point): 1.9 min on 32 vCPUs (Intel Xeon).", "Our DFT code, r²SCAN DFPT Γ-point phonons, permittivity and Born charges with their ground state (80 atoms, 12 k-points, further k-points of its own for the field's response): 5.4 min on 16 vCPUs (Intel Xeon).", "pydefect, finite-size charge corrections, 11 runs: 1 to 4 s each on 4 vCPUs (AMD EPYC), summing to 26 s.", "Its runs, timed or not, include those on the perfect crystal, and any on an element, but not those behind its hull of competing phases."]}}